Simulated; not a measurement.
{"formula": "NaCu4O(PO4)2Cl", "space_group": "P2_1/c", "property": "magnetic ground state among collinear orders", "method": {"name": "r²SCAN+U (U = 3 eV on Cu)", "program": "dft", "known_error": "It can choose the wrong order, or give one to a crystal that really has none, and on three antiferromagnets of divalent Cu in our tests, r²SCAN with a U made the strongest coupling 1.3 to 1.9 times the measured one. Its competing phases and elements may have used any of our builds. Put on one zero, their energies agreed within 0.13 meV per atom in nine of ten, but about one magnetic run in fifty ended in another state."}, "notes": ["The moments are spins alone, and a site's is that within a sphere whose radius is about 0.4 of its atom's shortest bond.", "A label such as Cu1 counts that element's sites, in the structure's order.", "In our tests on ten oxides and oxychlorides of divalent Cu, the gap in r²SCAN with a U missed measured ones by 0.4 eV on average, and was from 1.0 too narrow to 0.4 too wide."], "caution": "Some of these results are doubtful; see the notes after them.", "structure": {"cell": {"a": 8.434, "b": 6.403, "c": 16.52, "beta": 109.58}, "sites": [["Na", "4e", 0.3443, -0.0008, 0.3267], ["Cu", "2a", 0, 0, 0], ["Cu", "2c", 0, 0, 0.5], ["Cu", "4e", 0.1048, 0.2423, 0.664], ["Cu", "4e", 0.3036, 0.0038, 0.8473], ["Cu", "4e", 0.3275, 0.2464, 0.0534], ["P", "4e", 0.0356, 0.7451, 0.1901], ["P", "4e", 0.3835, 0.7361, 0.5159], ["O", "4e", 0.0168, 0.5539, 0.1315], ["O", "4e", 0.0599, 0.557, 0.6443], ["O", "4e", 0.0968, 0.2483, 0.5471], ["O", "4e", 0.1314, 0.2285, 0.7871], ["O", "4e", 0.1767, 0.7163, 0.2766], ["O", "4e", 0.2643, 0.5518, 0.512], ["O", "4e", 0.2972, 0.5566, 0.0174], ["O", "4e", 0.4319, 0.7194, 0.431], ["O", "4e", 0.4495, 0.2205, 0.9093], ["Cl", "4e", 0.4126, 0.2205, 0.7111]], "relaxed_in": "r²SCAN+U (U = 3 eV on Cu)", "starting_structure": "a calculated one from the Materials Project"}, "values": {"magnetic_order": "antiferromagnetic", "kind_of_order_is_decided_in_this_method": true, "net_moment_μB_per_formula_unit": 0.0, "site_moments_μB": {"Cu1": [0.71, -0.71], "Cu2": [0.7, -0.7], "Cu3": [0.72, -0.72], "Cu4": [0.73, -0.73], "Cu5": [0.72, -0.72], "O1": [0.06, -0.06, 0.0], "O2": [0.03, -0.03], "O3": [0.18, -0.18], "O4": [0.08, -0.08], "O5": [0.03, -0.03], "O6": [0.06, -0.06, 0.01, -0.01], "O9": [0.04, -0.04], "Cl": [0.04, -0.04]}, "list_of_orders": [{"order": "spins opposed in none of the Cu2–Cu3 pairs at 3.01 Å, all of the Cu1–Cu5 pairs at 3.02 Å, all of the Cu3–Cu4 pairs at 3.33 Å and none of the Cu4–Cu5 pairs at 3.71 Å", "energy_meV_per_magnetic_atom": -5.5}, {"order": "the ground state's order (spins opposed in half of the Cu2–Cu3 pairs at 3.01 Å, half of the Cu1–Cu5 pairs at 3.02 Å, none of the Cu3–Cu4 pairs at 3.33 Å and none of the Cu4–Cu5 pairs at 3.71 Å)", "energy_meV_per_magnetic_atom": -5.4}, {"order": "spins opposed in half of the Cu2–Cu3 pairs at 3.01 Å, half of the Cu1–Cu5 pairs at 3.02 Å, all of the Cu3–Cu4 pairs at 3.33 Å and all of the Cu4–Cu5 pairs at 3.71 Å", "energy_meV_per_magnetic_atom": -5.2}, {"order": "spins opposed in all of the Cu2–Cu3 pairs at 3.01 Å, none of the Cu1–Cu5 pairs at 3.02 Å, all of the Cu3–Cu4 pairs at 3.33 Å and none of the Cu4–Cu5 pairs at 3.71 Å", "energy_meV_per_magnetic_atom": -4.7}, {"order": "parallel spins", "energy_meV_per_magnetic_atom": 0}]}, "ground_state": {"method": "r²SCAN+U", "program": "dft", "energy_above_hull_meV_per_atom": 0}, "notes_on_the_results": {"notes": ["By their coarse meshes of k-points, the list's energies can be several meV off.", "Spins are opposed in half of the Cu2–Cu3 pairs at 2.99 Å and in none of the Cu3–Cu5 pairs at 3.03 Å.", "This is the lowest state found from 80 collinear starts. The list's distances and energies, per Cu, are from rougher runs with fewer k-points, on the structure relaxed from parallel spins. With the two compared states relaxed and with the full k-points, this state lies 6.2 meV per Cu below parallel spins. The order that is lowest in the list ends 0.3 meV per Cu above this one. The list leaves out further states, from −4.9 up.", "In its magnetic order, a distortion shifts atoms by up to 0.02 Å, which is averaged out in the structure that is given. Before that averaging, Cu2 has 6 O (2 at 1.84, 2 at 2.14 to 2.17 and 2 at 2.43 to 2.47 Å); Cu1 has 6 O (2 at 1.86 and 4 at 2.18 to 2.31 Å).", "The electrons with a U may settle in several states, and this is the lowest that a search found in this cell."]}}